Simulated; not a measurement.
{"formula": "C10H14Cl4CoN4", "space_group": "C2/c", "property": "refractive index and optical absorption", "method": {"name": "r²SCAN+rVV10 by independent particles, moved to HSE06's gap, without excitons, local fields, phonons or spin–orbit coupling", "program": "dft", "known_error": "We have no test on magnets, and in our tests on 54 other crystals with direct gaps over 1.2 eV, it missed the refractive index measured below the gap by 3% on average."}, "notes": ["In a magnet one shift for all transitions is crude, and those within an ion's own shell, which colour many such crystals, are missing.", "The onsets share the error of HSE06's gap. In our tests on 44 magnetic insulators of 3d metals, HSE06 missed the measured gap, mostly an edge of absorption, by 0.7 eV on average, and was usually too wide.", "Coordinates of k are in the reciprocal axes of the conventional cell.", "The remaining notes are on the crystal's structure and ground state.", "Without a U, the gap in r²SCAN+rVV10 of a compound with moments on an open d shell can be several times too narrow.", "r²SCAN+rVV10 can choose the wrong magnetic order, or give one to a crystal that really has none."], "caution": "The crystal's structure or ground state is in some doubt; see the notes after the results.", "structure": {"cell": {"a": 7.995, "b": 14.2, "c": 13.261, "beta": 96.27}, "sites": [["Co", "4e", 0, 0.0417, 0.25], ["C", "8f", 0.0097, 0.2735, 0.4748], ["C", "8f", 0.0127, 0.3301, 0.3913], ["C", "8f", 0.0786, 0.4149, 0.1174], ["C", "8f", 0.085, 0.3009, 0.9465], ["C", "8f", 0.1673, 0.4404, 0.0395], ["N", "8f", 0.0991, 0.2487, 0.8647], ["N", "8f", 0.1679, 0.3844, 0.9568], ["H", "8f", 0.0372, 0.1862, 0.8572], ["H", "8f", 0.0787, 0.2077, 0.482], ["H", "8f", 0.0871, 0.3081, 0.332], ["H", "8f", 0.0808, 0.4606, 0.1827], ["H", "8f", 0.1612, 0.2736, 0.8073], ["H", "8f", 0.2338, 0.408, 0.9], ["H", "8f", 0.2402, 0.5044, 0.0379], ["Cl", "8f", 0.1031, 0.0504, 0.6323], ["Cl", "8f", 0.2227, 0.1331, 0.304]], "relaxed_in": "r²SCAN+rVV10", "starting_structure": "a measured one from the Crystallography Open Database"}, "values": {"refractive_index_at_long_wavelengths": 1.7, "electronic_permittivity": 2.89, "refractive_index_at_589_nm": 1.73, "refractive_index_at_589_nm_by_polarisation": {"at 28° from a": 1.61, "along b": 1.76, "at 21° from c": 1.81}, "birefringence_at_long_wavelengths": 0.192, "birefringence_at_589_nm": 0.205, "abbe_number": 33, "onset_of_direct_absorption_at_1_per_μm_eV": 4.11, "onset_above_band_gap_eV": 0.12, "onset_of_direct_absorption_at_10_per_μm_eV": 5.32, "direct_absorption_at_589_nm_per_μm": 0, "efficiency_of_an_ideal_solar_cell_0.5_μm_thick_by_direct_absorption_percent": 0.0}, "ground_state": {"method": "r²SCAN+rVV10", "program": "dft", "energy_above_hull_meV_per_atom": 164, "magnetic_order": "ferromagnetic", "kind_of_order_is_decided_in_this_method": false}, "notes_on_the_results": {"notes": ["Every transition is moved up by 1.92 eV, which makes the least direct gap 4.11 eV, as in HSE06. The band gap in HSE06 is 3.99 eV, and without a phonon or the flip of a spin nothing is absorbed between the two.", "The transition across r²SCAN+rVV10's least direct gap, at a point near k = (0.35, 1, −0.27), is weak: its Kane energy 2|p|²/m is 0.02 eV, as a mean over polarisations. That is summed over the 2 transitions within about 0.03 eV of the lowest. The first transition at that point whose mean Kane energy is 1 eV or more lies 1.70 eV higher.", "Some polarisation reaches 1 per μm at 4.11 eV, and each has done so by 4.34 eV. But they don't all reach it at once until 5.43 eV.", "Up to 11 eV, the mean ε₂, smoothed by 0.1 eV, has peaks of 2.4 at 5.6 eV, 2.7 at 6.7 eV, 1.9 at 7.6 eV and 1.9 at 8.6 eV.", "The remaining notes are on the crystal's structure and ground state.", "The magnetic order is undecided, since the lowest states are too close to rank with confidence."]}, "run_times": {"this_property": ["HSE06 single point with band energies (66 atoms, 12 k-points, bands at 7 k-points, spin-polarised): 52 s on 32 vCPUs (AMD EPYC).", "r²SCAN+rVV10 single point with independent-particle optics (66 atoms, 60 k-points, 30-point k-mesh for the optics, 304 bands, k·p interpolation between the k-points, spin-polarised): 89 s on 16 vCPUs (AMD EPYC).", "r²SCAN+rVV10 single point with independent-particle optics (66 atoms, 60 k-points, 1 k-point for the optics, 98 empty bands, spin-polarised): 88 s on 16 vCPUs (AMD EPYC).", "Together these used 75 vCPU-minutes."]}}